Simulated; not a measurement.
{"formula": "TbSnGe", "space_group": "Cmcm", "property": "orbital make-up of the electronic states", "method": {"name": "r²SCAN, with Löwdin's projections of the states", "program": "our DFT code", "known_error": "In our tests on 61 crystals, our DFT code and VASP agreed within 0.05 eV on a centre and 1 point on a share nine times in ten, but another choice of orbitals often changes a share by 10 to 60% of itself, and typically moves a centre by 0.1 eV, or by 0.3 for an early metal's d and 0.7 for a metal's p."}, "notes": ["Our DFT code projects the states on free atoms' orbitals, made orthogonal by Löwdin's method, and our own script averages over energy, so counts and shares are approximate.", "A shell's centre is the mean energy of the middle 80% of its filled states, over all its element's atoms, and its marks are the means around their 10% and 90% points. Its count includes its share of the bonds, so a formally empty shell has one too.", "Energies are from the Fermi level, and states are counted down to −17 eV. A shell may have gaps between its marks, so its centre is a mean and needn't be a level. Weight in a distant band can pull a mark far out, and the centre too.", "Densities of states are of both spins, and are converged to about 5%, except beside narrow peaks and in dips. Those at the Fermi level are averaged over about 0.1 eV, so beside a steep edge they take in its tail.", "The rest of the states lies in shells that aren't named, such as most elements' outer s, or in no orbital, as between the atoms. Most metals' empty p shells aren't projected on, so their neighbours' counts and shares take in part of that weight.", "The d shell of Tb is wide enough to take in part of the neighbours' states, so its weight in the filled states and at the Fermi level can be too high.", "These states are calculated without spin–orbit coupling, which would split Sn 5p.", "The remaining notes are on the crystal's structure and ground state.", "Tb is calculated as trivalent, with its 4f electrons held in the core, so their moment and levels are left out. Its PAW file is pslibrary's, regenerated with an added f projector that was set by agreement with VASP.", "The ground state's values with spin–orbit coupling are our DFT code's without it, plus the changes that VASP finds in r²SCAN, since our DFT code can't add it with our PAW files that hold 4f electrons in the core."], "structure": {"cell": {"a": 4.249, "b": 16.724, "c": 4.033}, "sites": [["Tb", "4c", 0, 0.0959, 0.25], ["Sn", "4c", 0, 0.7441, 0.25], ["Ge", "4c", 0, 0.4503, 0.25]], "relaxed_in": "r²SCAN", "starting_structure": "a calculated one from the Materials Project"}, "values": {"filled_shells": {"Tb 5d": {"electrons_per_atom": 2.2, "centre_eV": -2.2, "lower_mark_eV": -7.6, "upper_mark_eV": -0.4}, "Sn 5s": {"electrons_per_atom": 1.4, "centre_eV": -7.18, "lower_mark_eV": -9.9, "upper_mark_eV": -2.9}, "Sn 5p": {"electrons_per_atom": 2.6, "centre_eV": -2.68, "lower_mark_eV": -7.6, "upper_mark_eV": -0.5}, "Ge 4s": {"electrons_per_atom": 1.4, "centre_eV": -8.29, "lower_mark_eV": -10.6, "upper_mark_eV": -4.1}, "Ge 4p": {"electrons_per_atom": 2.8, "centre_eV": -2.56, "lower_mark_eV": -6.4, "upper_mark_eV": -0.9}}, "states_at_the_fermi_level_per_eV_per_atom": 0.4, "mean_states_per_eV_per_atom_in_ranges_from_the_fermi_level": {"−1.5 to 0 eV": 0.59, "−0.3 to 0 eV": 0.44, "0 to 0.3 eV": 0.35, "0 to 1.5 eV": 0.3}, "shares_at_the_fermi_level_percent": {"Tb 5d": 43, "Sn 5p": 32, "Ge 4p": 18, "Sn 5s": 3, "Ge 4s": 2, "the rest": 2}, "states_at_the_fermi_level_per_eV_per_atom_of_its_element": {"Tb 5d": 0.51, "Sn 5s": 0.034, "Sn 5p": 0.39, "Ge 4s": 0.02, "Ge 4p": 0.21}}, "ground_state": {"method": "r²SCAN", "program": "our DFT code", "energy_above_hull_meV_per_atom": 0, "magnetic_order_without_4f_moments": "none"}, "notes_on_the_results": {"notes": ["Within 1.5 eV of the Fermi level the density of states, per eV and atom and averaged over about 0.1 eV, is highest (0.74) at −1.05 eV. Within 1.5 eV of the Fermi level it is lowest (0.23) at +0.80 eV."]}, "run_times": {"this_property": ["Our DFT code, r²SCAN single point with density of states (6 atoms, 9×9×9 k-mesh, 16×16×16 k-mesh for the density of states): 33 s on 16 vCPUs (AMD EPYC)."]}}